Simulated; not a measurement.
{"formula": "BaCu4As3", "space_group": "P4/mmm", "property": "Bader charges", "method": {"name": "r²SCAN, with Bader's analysis of the density", "program": "our DFT code", "known_error": "In our tests on over 100 crystals, our DFT code's and VASP's mean charges of an element differed by 0.01 e in the median, and by about 0.3 e at most, in perchlorates, where our DFT code's match a calculation with all the electrons."}, "notes": ["Sites are numbered by element in the order of the structure's list, and are given only where an element's atoms differ by 0.05 e or more.", "A Bader charge is not an oxidation state: in a salt it's usually smaller, and in an alloy it also counts how the atoms share the space.", "Our own script averages the atoms' charges, and gives any maximum of the density on a bond between two like atoms of a non-metal or metalloid to those atoms.", "Electrons between the atoms, as in an electride, count as an atom's unless the density has a maximum there."], "structure": {"cell": {"a": 4.097, "c": 8.983}, "sites": [["Ba", "1a", 0, 0, 0], ["Cu", "4i", 0, 0.5, 0.3438], ["As", "1b", 0, 0, 0.5], ["As", "2h", 0.5, 0.5, 0.2029]], "relaxed_in": "r²SCAN", "starting_structure": "a calculated one from the Alexandria database"}, "values": {"mean_charges_e": {"Ba": 1.34, "Cu": 0.22, "As": -0.74}, "charges_of_unlike_sites_e": {"As1": -0.48, "As2": -0.87}, "mean_basin_volumes_Å3": {"Ba": 26.1, "Cu": 13.7, "As": 23.3}}, "ground_state": {"method": "r²SCAN", "program": "our DFT code", "energy_above_hull_meV_per_atom": 28, "magnetic_order": "none"}, "run_times": {"this_property": ["Our DFT code, r²SCAN single point with Bader charges (8 atoms, 576 k-points): 26 s on 4 vCPUs (AMD EPYC)."]}}